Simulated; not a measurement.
{"formula": "BaSnS2", "space_group": "P2_1/c", "property": "point defect", "of": {"defect": "S vacancy", "site": ["S", "4e", 0.4221, 0.6605, 0.1061]}, "method": {"name": "r²SCAN+rVV10 supercell at one k-point, searched from several starting structures in PBEsol, corrected for its size, and set against HSE06's band edges", "program": "VASP 6.6.1, with our DFT code for the band edges and the permittivity, and pydefect 0.10.1 for the correction", "known_error": "Seven anion vacancies' levels were 0.6 eV from measured ones on average; formation energies were 0.5 eV off for Schottky and Frenkel pairs, nearly all in halides, and a like calculation of neutral oxygen vacancies was 0.8 eV off."}, "notes": ["Charges from +2 to −2 were calculated, in a supercell of 64 atoms whose images lie 12.5 Å apart. There, at one mean-value k-point, away from Γ, VASP relaxed 15 defect structures with PBEsol, and then, with r²SCAN+rVV10, the best at each charge that the defect held. A relaxation stops, often at its first step in the second functional, once it is predicted to gain under 4 meV more in the first or 8 meV in the second, and that gain is counted. One that runs out of steps may have up to 50 meV left. The size correction (after Kumagai and Oba) uses a static permittivity of 13.7 to 16.8 by axis. Of two sites it is on the one that is lowest at a charge of +2, by 0.45 eV in PBEsol. Its other charges were started only there, and on another site its levels may differ.", "Only the nearest neighbours are listed, so longer bonds may be left out.", "The remaining notes are on the crystal's structure and ground state.", "The gap in r²SCAN+rVV10 is typically 20 to 30% too narrow, by our tests."], "caution": "Some of these results are doubtful; see the notes after them.", "structure": {"cell": {"a": 6.102, "b": 12.155, "c": 6.262, "beta": 97.26}, "sites": [["Ba", "4e", 0.063, 0.1188, 0.2594], ["Sn", "4e", 0.4527, 0.6317, 0.6979], ["S", "4e", 0.1311, 0.125, 0.7669], ["S", "4e", 0.4221, 0.6605, 0.1061]], "relaxed_in": "r²SCAN+rVV10", "starting_structure": "a measured one from the Crystallography Open Database"}, "values": {"stable_charges": null, "transition_levels": null, "formation_energy_with_fermi_level_at_valence_band_top_eV": null, "formation_energy_with_fermi_level_in_mid_gap_eV": null}, "ground_state": {"method": "r²SCAN+rVV10", "program": "our DFT code", "energy_above_hull_meV_per_atom": 0, "magnetic_order": "none"}, "notes_on_the_results": {"notes": ["The band edges are HSE06's, by our DFT code, 2.4 eV apart. Aligned by the mean electrostatic potential, HSE06's valence-band top lies 0.21 eV below r²SCAN+rVV10's, and its conduction-band bottom 0.18 eV above r²SCAN+rVV10's, whose gap is 2.00 eV with the supercell's settings. These values leave out spin–orbit coupling, which narrows the ground state's gap by 0.02 eV. Unless it is said below, a deep level stays put while those edges move, so its depth changes by that edge's shift.", "The defect's levels aren't settled, since at a charge of −2 the whole cell rearranged. Started from the same rearrangement, the perfect supercell gains nothing that matters in PBEsol, so the rearrangement is the defect's own, and reaches too far for this cell.", "The study goes on without counting those runs of the defect, so none of the numbers below is settled. As the Fermi level rises through the gap, the defect's charge goes from +2 to 0, then −2. (+2/0) lies 0.78 eV above the valence-band top and 1.60 eV below the conduction-band bottom. It takes more than one electron at once, but there the charge +1 lies 0.08 eV higher, so near that a negative U isn't shown. (0/−2) lies 2.05 eV above the valence-band top and 0.33 eV below the conduction-band bottom. It takes more than one electron at once (negative U), and there the charge −1 lies 0.17 eV higher.", "At a charge of +2, its 2 nearest Sn (at first 2.60 Å away) move about 0.7 Å outwards. At a charge of 0, its 2 nearest Sn (at first 2.60 Å away) move about 0.5 Å inwards. At a charge of −2, one Sn atom nearby moves 1.2 Å towards the site, and then has 2 S at 2.56 to 2.61 Å and 1 Sn at 2.94 Å, while one other Sn atom moves 1.0 Å towards the site.", "Formation energy, not settled: 1.54 eV with the Fermi level in mid-gap (−0.02 eV at the valence-band top and 0.88 eV at the conduction-band bottom), under the conditions of growth that favour the defect most, with a chemical potential, counted from the element at 0 K, of −1.23 eV for S, in equilibrium with elemental Sn and solid BaS from the Materials Project. Under the conditions that favour it least, it costs 0.42 eV more. Where the energy is below zero, the defect would form until it had moved the Fermi level.", "At a charge of +2 the defect can capture an electron from the conduction-band bottom, which frees 1.52 eV. Its luminescence isn't settled, since its levels aren't, so these numbers are only for information. The atoms then move, by 13.7 amu^½ Å in mass-weighted distance, and give 0.78 eV to phonons, so the emission peaks at 0.75 eV. Of that relaxation, 0.14 eV is the correction for the cell's size, mostly for the ions' polarisation beyond it. The motion and its forces are only those within the cell. By the forces that set off that motion, the phonons' mean energy is 10 meV, and so the Huang–Rhys factor is 77. That makes the band 0.21 eV wide at half its height in the cold, and 0.48 eV at 300 K. The two states' parabolas cross 0.18 eV up, which is the classical barrier to capture without light. Any error in HSE06's gap passes into these energies. This capture is at the level (+2/+1), 0.85 eV above the valence-band top and 1.52 eV below the conduction-band bottom. That isn't among the levels above, since the state at a charge of +1 misses being stable by 0.08 eV where it comes nearest. In that state, with one unpaired electron and 61% of the atoms' spin on one Sn, its 2 nearest Sn (at first 2.60 Å away) move by up to 0.6 Å outwards and 0.3 Å inwards.", "At a charge of −2 at least one starting structure didn't settle, or rearranged the whole cell, and is left out.", "These further numbers aren't settled. Another state at a charge of −2 isn't counted, since the whole cell rearranged. If it is counted, then by r²SCAN+rVV10's own states, at +2, +1, 0, −1 and −2, (0/−2) lies 0.53 eV below the conduction-band bottom."]}, "run_times": {"this_property": ["Our DFT code, r²SCAN single point (16 atoms, 20 k-points): 9 s on 4 vCPUs (AMD EPYC).", "Our DFT code, r²SCAN single point (16 atoms, 84 k-points): 9 s on 16 vCPUs (AMD EPYC).", "Our DFT code, r²SCAN single point with band energies, 3 runs (16 atoms, 20 k-points): from 9 s (bands at 33 k-points) to 11 s (bands at 64 k-points) on 16 vCPUs (AMD EPYC), summing to 30 s.", "Our DFT code, r²SCAN single point with band energies (16 atoms, 20 k-points, bands at 11 k-points): 15 s on 4 vCPUs (AMD EPYC).", "Our DFT code, HSE06 single point with band energies (16 atoms, 20 k-points, bands at 4 k-points): 4.0 min on 16 vCPUs (AMD EPYC).", "Our DFT code, r²SCAN single point with band energies (16 atoms, 48 k-points, bands at 4 k-points): 17 s on 4 vCPUs (AMD EPYC).", "Our DFT code, r²SCAN DFPT Γ-point phonons, permittivity and Born charges with their ground state (16 atoms, 40 k-points, further k-points of its own for the field's response): 97 s on 16 vCPUs (AMD EPYC).", "Our DFT code, r²SCAN DFPT Γ-point phonons with their ground state (16 atoms, 144 k-points): 1.7 min on 16 vCPUs (AMD EPYC).", "pydefect, finite-size charge corrections, 18 runs: 2 to 3 s each on 4 vCPUs (AMD EPYC), summing to 53 s.", "Its runs, timed or not, include those on the perfect crystal, and any on an element, but not those behind its hull of competing phases."]}}